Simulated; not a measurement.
{"property": "adsorption energy", "adsorbate": "ZrCp(NMe2)3", "adsorbate_name": "(cyclopentadienyl)tris(dimethylamido)zirconium", "adsorbate_formula": "C11H23N3Zr", "surface": "bare Mo(110)", "series": ["Adsorption of compounds of Zr on bare Mo(110), changing the ligands", "Adsorption of ZrCp(NMe2)3 on the close-packed faces of bare metals, changing the metal", "Adsorption of ZrCp(NMe2)3 on the metals, nitrides and oxides that meet in selective deposition, changing the surface"], "definition": "The energy of the slab with one adsorbate, less those of the relaxed clean slab and the free adsorbate, so that a negative one means binding. It has no zero-point, thermal or spin–orbit term.", "method": "Plane-wave PAW DFT, with a dipole correction and Gaussian smearing of 0.2 eV, extrapolated to none. r²SCAN+rVV10 relaxed the slabs at a cutoff of 570 eV with a Γ-centred 3×3 mesh. rev-vdW-DF2 and vdW-DF2 each relaxed the lowest structure and its references again, with no search of its own (so a looser form may be lower in it) and with the slab scaled to its own lattice, at 510 eV (570 for vdW-DF2). The free adsorbate is in a box, at Γ with 0.01 eV of smearing, relaxed from a conformer that the learned potential OrbMol chose. The DFT code's cutoffs are the middle of a smooth edge, and its single points have its search for lower electronic states. The slab's runs have no spin.", "slab": "The slab was cut from the bulk crystal, with 4 atomic layers. The lowest 2 are held at the bulk's places. Its cell has 64 Mo, and one adsorbate on one side, which is 0.89 per nm².", "search": "The learned potential PET-MAD with D3 and another learned potential proposed poses from 240 starts and 48 further moves. DFT took a few steps in 14 trials, and went on to relax 2. The search was for the whole molecule, and didn't look for its reactions, whose products may lie much lower. A further search with PET-MAD, from 80 more starts, let the molecule's ligands slip on its metal, and DFT's trials include its best whole poses. Starts were put in contact, so a barrier may lie between the gas and a structure here.", "known_errors": "Against 16 measured energies of NH₃ and small organic molecules on Cu, Ag, Au and Pt, r²SCAN+rVV10 failed our check. It missed them by 0.22 eV on average (31% of their mean), always binding too strongly, and changes between like cases by 0.22 eV (42%). The other methods' errors in the energies were 11% in rev-vdW-DF2, 34% in vdW-DF2 and 55% in RPBE (4 cases). None of those adsorbates had Zr. Against the RPA on its own structures, on Cu, Ru, Mo and TiN, r²SCAN+rVV10 bound molecules more strongly by 0.42 eV on average (44%, in 38 cases), and atoms and radicals by 0.45 eV (12%, in 17). rev-vdW-DF2 did so by 21% and 13%. In 70 random cases, two searches that were at least as thorough as this one differed by over 0.05 eV in five (by up to 1.2 eV, or about 50%), and in a sixth only one of them found a minimum with the molecule whole. So a lower structure is missed in a few per cent or more. In 25 cases, 1.3 to 2 times the area moved the energy by 0.02 eV on average (1%), and 0.19 at most. On ten metallic faces two more held layers moved CO's and O's energies by 0.06 eV on average (2%), and by 0.13 at most.", "adsorption_energy_eV": {"r²SCAN+rVV10": -3.61, "rev-vdW-DF2": -3.18, "vdW-DF2": -1.58}, "agreement": "The 3 functionals agree on the sign. They span 2.03 eV, or 56% of r²SCAN+rVV10's value.", "log10_of_the_desorption_rate_per_s": {"about": "Only an estimate, which takes the binding energy for the barrier. Its prefactor of 1e16 per second is assumed, and could be off by two or three powers of ten. Each 0.1 eV of error in the energy is about another, and r²SCAN+rVV10 mostly binds too strongly, so the true rate is probably higher, and may lie outside the range. A reaction may come first.", "150 °C": {"r²SCAN+rVV10": -27, "range_over_the_functionals": [-27, -3]}, "300 °C": {"r²SCAN+rVV10": -16, "range_over_the_functionals": [-16, 2]}}, "in_r²SCAN+rVV10": {"geometry": {"about": "A bond here is a distance within 0.4 Å of the sum of two covalent radii, or 0.3 Å with H.", "binding": "3 of its N are each bonded to 1 Mo of the surface.", "bonds_to_the_surface": {"adsorbate N (which had bonds to 2 C and 1 Zr) to surface Mo": {"ang": [2.26, 2.28, 2.28], "bond_index_ICOBI": [0.39, 0.39, 0.38]}}, "height_of_its_lowest_N_over_the_outermost_Mo_ang": 2.3, "its_most_changed_bonds_free_and_adsorbed_ang": {"Zr–N": [[2.061, 2.24], [2.061, 2.237], [2.073, 2.235]], "Zr–C": [[2.536, 2.636], [2.561, 2.644], [2.588, 2.655], [2.567, 2.632]], "C–H": [[1.101, 1.13], [1.1, 1.128], [1.1, 1.119], [1.102, 1.117]]}, "largest_move_in_the_slab_but_for_H_ang": {"Mo": 0.22}, "shortest_distance_to_its_periodic_images_ang": 2.98}, "parts_of_the_energy_eV": {"straining_the_slab": 0.53, "straining_the_adsorbate": 1.78, "between_its_periodic_images_without_the_slab": -0.05, "joining_the_two_in_those_shapes": -5.87}, "rVV10's_term_within_the_whole_eV": -1.41, "bader_charges_e": {"net_on_the_adsorbate's_atoms": -0.54, "at_its_closest_bonds_before_and_after": {"adsorbate N (which had bonds to 2 C and 1 Zr)": [-1.24, -1.22], "surface Mo": [-0.07, 0.09]}}, "dipole_of_the_free_adsorbate_debye": 0.41, "work_function_clean_and_covered_eV": [4.74, 3.07], "d_band_centre_of_the_clean_site_from_the_fermi_level_eV": {"Mo": -0.22}, "other_relaxed_structures": [{"binding": "2 of its N are each bonded to 1 Mo of the surface; its Zr is bonded to 1 Mo of the surface; 1 of its H is bonded to 1 Mo of the surface; 1 of its C is bonded to 1 Mo of the surface.", "closest_bonds": ["adsorbate N (which had bonds to 2 C and 1 Zr) to surface Mo, 2.21 Å", "adsorbate N (which had bonds to 2 C and 1 Zr) to surface Mo, 2.23 Å"], "energy_from_the_same_zero_eV": -2.88}], "structure": {"about": "In Å, from the slab's nearest atom, with z along the outward normal.", "cell_ang": [[10.891, 0.0, 0.0], [-3.63, 10.268, 0.0], [0.0, 0.0, 31.0]], "adsorbate": ["Zr 3.97 -0.86 2.89", "C 2.84 -0.15 5.18", "C 4.12 0.44 5.17", "C 5.06 -0.61 5.27", "C 4.37 -1.83 5.31", "C 2.98 -1.54 5.24", "H 1.90 0.39 5.17", "H 4.33 1.50 5.14", "H 6.13 -0.49 5.34", "H 4.82 -2.80 5.42", "H 2.17 -2.25 5.29", "C 2.22 1.79 2.72", "N 2.19 0.38 2.34", "C 0.87 -0.12 2.68", "H 1.45 2.38 2.15", "H 1.93 1.95 3.77", "H 3.20 2.24 2.56", "H 0.06 0.43 2.11", "H 0.59 0.09 3.72", "H 0.77 -1.19 2.50", "C 4.81 -3.93 2.85", "N 3.72 -3.04 2.46", "C 2.50 -3.68 2.96", "H 4.75 -4.91 2.32", "H 5.79 -3.51 2.64", "H 4.75 -4.20 3.92", "H 1.61 -3.07 2.77", "H 2.34 -4.65 2.45", "H 2.57 -3.89 4.03", "C 6.14 1.46 2.95", "N 5.95 0.10 2.45", "C 7.16 -0.63 2.81", "H 7.02 1.93 2.47", "H 6.33 1.47 4.03", "H 5.28 2.10 2.74", "H 8.06 -0.23 2.27", "H 7.42 -0.50 3.88", "H 7.10 -1.69 2.59"], "nearest_atoms_of_the_slab": ["Mo 0.00 0.00 0.00", "Mo 1.83 2.59 0.00", "Mo 2.80 -0.03 0.21", "Mo 5.45 0.04 0.23", "Mo 3.62 -2.56 0.23", "Mo 8.21 -0.02 0.00", "Mo 4.59 -5.14 0.00", "Mo 1.85 -5.15 0.01", "Mo 7.30 2.57 0.00", "Mo 6.36 -2.56 -0.03", "Mo 0.91 -2.59 -0.02", "Mo 4.58 2.60 -0.02", "Mo -0.90 2.58 0.01", "Mo 9.10 -2.60 0.00", "Mo 7.31 -5.12 0.00"]}}, "as_the_other_functionals_relaxed_it": {"rev-vdW-DF2": {"lattice_longer_by_percent": 0.1, "bond_from_its_N_to_Mo_ang": 2.25}, "vdW-DF2": {"lattice_longer_by_percent": 2.7, "bond_from_its_N_to_Mo_ang": 2.36}}, "orbital_levels_from_the_vacuum_eV": {"about": "An empty level within 1.2 eV of the vacuum is left out.", "r²SCAN+rVV10": {"free_adsorbate": {"highest_filled": -4.51}}}, "runs_below": "They are those on the slab with its adsorbate, and any that ran out of memory. The references' had like inputs, and are left out with their warnings. The first steps were stopped after six on purpose, which the DFT code can call a failure.", "run_times": ["run in the DFT code that needed more memory, 6 runs: 65 to 2,993 s each on 8 vCPUs (AMD EPYC, Intel Xeon).", "relaxations with a learned potential, and not DFT (102 atoms): 53 s on one shared H100.", "search for poses with the learned potential PET-MAD-S 1.6.0 and D3, 2 runs (102 atoms): 1,223 to 1,497 s each on 16 vCPUs (AMD EPYC).", "r²SCAN+rVV10 first steps from several poses in the DFT code (102 atoms): 1,676 s on 16 vCPUs (AMD EPYC).", "r²SCAN+rVV10 first steps from several poses in the DFT code, 3 runs (102 atoms): 1,613 to 6,204 s each on 8 vCPUs (AMD EPYC, Intel Xeon).", "r²SCAN+rVV10 relaxation, 3 runs (102 atoms): 512 to 2,182 s each on 16 vCPUs (AMD EPYC).", "r²SCAN+rVV10 single point, 2 runs (102 atoms): 398 to 606 s each on 16 vCPUs (AMD EPYC).", "rev-vdW-DF2 relaxation (102 atoms): 1,443 s on 8 vCPUs (Intel Xeon).", "rev-vdW-DF2 single point (102 atoms): 62 s on 16 vCPUs (AMD EPYC).", "vdW-DF2 relaxation (102 atoms): 818 s on 16 vCPUs (AMD EPYC).", "vdW-DF2 single point (102 atoms): 101 s on 16 vCPUs (AMD EPYC)."]}